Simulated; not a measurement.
{"formula": "Sr2BiNbO6", "space_group": "Pn-3", "property": "effective masses", "method": {"name": "r²SCAN without spin–orbit coupling or phonons, as the bare bands' conductivity masses, averaged over each edge's carriers at 300 K", "program": "The DFT code and BoltzTraP2 26.3.1", "known_error": "Without spin–orbit coupling, masses in compounds of Tl, Pb, Bi, Po or At can be far off, and in our tests on two lead chalcogenides were about four times the measured ones or more."}, "notes": ["The distance to the next band is the least at one k-point, among the states within 0.1 eV of the edge.", "Spin–orbit coupling on its heavy atoms can change the masses markedly.", "The remaining notes are on the crystal's structure and ground state.", "With spin–orbit coupling a gap in r²SCAN is usually too narrow, so it needn't be nearer the real one than the gap without."], "caution": "The crystal's structure or ground state is in some doubt; see the notes after the results.", "structure": {"origin_choice": 2, "cell": {"a": 8.419}, "sites": [["Sr", "2a", 0.25, 0.25, 0.25], ["Sr", "6d", 0.25, 0.75, 0.75], ["Bi", "4b", 0, 0, 0], ["Nb", "4c", 0.5, 0.5, 0.5], ["O", "24h", 0.0364, 0.5449, 0.7703]], "relaxed_in": "r²SCAN", "starting_structure": "a calculated one from the Materials Project"}, "values": {"electron_mass_mₑ": 0.96, "electron_density_of_states_mass_mₑ": 2.3, "effective_density_of_conduction_states_at_300_K_per_cm3": 8.8e+19, "conduction_bottom_at": "R", "distance_to_the_next_conduction_band_eV": 0.0, "hole_mass_mₑ": 0.61, "hole_density_of_states_mass_mₑ": 0.66, "effective_density_of_valence_states_at_300_K_per_cm3": 1.3e+19, "valence_top_at": "R", "distance_to_the_next_valence_band_eV": 0.03}, "ground_state": {"method": "r²SCAN", "program": "dft", "energy_above_hull_meV_per_atom": 78, "magnetic_order": "none"}, "notes_on_the_results": {"notes": ["Four bands meet at the conduction bottom, to within 5 meV.", "The remaining notes are on the crystal's structure and ground state.", "The ground state's band edges weren't searched for again with spin–orbit coupling, so its gap with that may be too wide.", "Without spin–orbit coupling, a wide gap in r²SCAN of an oxide of Bi is typically within about 10% of the measured edge of absorption."]}, "run_times": {"this_property": ["r²SCAN single point with band energies, 6 runs (40 atoms, 3×3×3 k-mesh): from 14 s (bands at 11 k-points) to 2.7 min (bands at 320 k-points) on 16 vCPUs (Intel Xeon), summing to 7.8 min.", "BoltzTraP2, band interpolation and Boltzmann transport (40 atoms, 13 bands, 342 irreducible k-points): 10 s on 4 vCPUs (AMD EPYC).", "Together these used 2.1 vCPU-hours."]}}